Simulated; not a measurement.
{"formula": "PtTeICl", "space_group": "P2_1/m", "property": "refractive index and optical absorption", "method": {"name": "r²SCAN+rVV10 by independent particles, moved to HSE06's gap, without excitons, local fields, phonons or spin–orbit coupling", "program": "dft", "known_error": "In our tests on 54 crystals with direct gaps over 1.2 eV, it missed the refractive index measured below the gap by 3% on average, while Abbe numbers were about a quarter too high, and absorption near the edge was often only half the measured."}, "notes": ["The onsets share the error of HSE06's gap. We have no test on such crystals, and in our tests on nine compounds of Pd, Pt or Ir without moments, none an oxide, fluoride or chloride, HSE06 missed the measured gap by 0.3 eV on average, either way.", "Coordinates of k are in the reciprocal axes of the conventional cell."], "caution": "Some of these results are doubtful; see the notes after them.", "structure": {"cell": {"a": 7, "b": 3.962, "c": 7.857, "beta": 107.7}, "sites": [["Pt", "2e", 0.2468, 0.25, 0.0097], ["Te", "2e", 0.9795, 0.25, 0.1804], ["I", "2e", 0.4938, 0.25, 0.793], ["Cl", "2e", 0.8086, 0.25, 0.5577]], "relaxed_in": "r²SCAN+rVV10", "starting_structure": "a calculated one, made by putting other elements into a structure from the Materials Project or the Crystallography Open Database and relaxing it with the learned potential PET-OMat"}, "values": {"refractive_index_at_long_wavelengths": 4.06, "electronic_permittivity": 16.5, "refractive_index_at_589_nm": 5.1, "refractive_index_at_589_nm_by_polarisation": {"at 6° from a": 4.76, "along b": 5.24, "nearly perpendicular to the ab plane": 5.34}, "birefringence_at_long_wavelengths": 0.897, "birefringence_at_589_nm": 0.576, "abbe_number": null, "onset_of_direct_absorption_at_1_per_μm_eV": 1.16, "onset_above_band_gap_eV": 0.54, "onset_of_direct_absorption_at_10_per_μm_eV": 1.41, "direct_absorption_at_589_nm_per_μm": 40, "efficiency_of_an_ideal_solar_cell_0.5_μm_thick_by_direct_absorption_percent": 13.2}, "ground_state": {"method": "r²SCAN+rVV10", "program": "dft", "energy_above_hull_meV_per_atom": 1, "magnetic_order": "none"}, "notes_on_the_results": {"notes": ["Every transition is moved up by 0.30 eV, which makes the least direct gap 1.15 eV, as in HSE06. The band gap in HSE06 is 0.62 eV, and without phonons nothing is absorbed between the two.", "The transition across r²SCAN+rVV10's least direct gap, at a point near k = (0.2, 0.18, 0.31), is weak: its Kane energy 2|p|²/m is 0.99 eV, as a mean over polarisations. The first transition at that point whose mean Kane energy is 1 eV or more lies 0.19 eV higher.", "Some polarisation reaches 1 per μm at 1.15 eV, and at 1.29 eV all of them do, a spread of 0.14 eV. The first polarisation lies along b and the last at 5° from a, 90° apart.", "Up to 8 eV, the mean ε₂, smoothed by 0.1 eV, has peaks of 26 at 2.3 eV and 7.2 at 6.2 eV.", "Light of 589 nm lies above the direct gap, so the index there is the real part of a complex one, which we haven't tested and which can change fast with the wavelength. The mean index doesn't rise from 656 nm to 486, where it is 4.82 and 4.05, so it has no Abbe number.", "Sunlight (AM1.5G) offers 61.5 mA/cm² above the band gap of 0.62 eV, of which a film 500 nm thick on a mirror, with no reflection at its front, absorbs 41.9 by direct transitions. With only the radiative loss of a perfect absorber with that gap, a film's efficiency would be 13.2%. With so indirect a gap a real film also absorbs with a phonon's help, as silicon does, and could be far more efficient.", "Local fields would lower the index and the absorption most for light polarised perpendicular to its layers. In our tests on four layered semiconductors, that index less the one within the layers was 0.2 to 0.6 too high, so a large birefringence may be half the real one, and a small one many times too small or of the wrong sign. If p, d or f levels of Pt, Te and I form a band edge, spin–orbit coupling mixes them, which can brighten a weak or forbidden transition, though not one that parity forbids, and can shrink the spread between polarisations.", "Spin–orbit coupling, which is left out, narrows the least direct gap by 0.08 eV, and may move the onsets by as much.", "The remaining notes are on the crystal's structure and ground state.", "The crystal's relaxation began in space group P-1 with 8 atoms in the primitive cell, and ended within 0.03 Å of the higher symmetry of space group P2_1/m.", "In r²SCAN+rVV10, a gap as narrow as this crystal's is often half the real one, or less."]}, "run_times": {"this_property": ["HSE06 single point with band energies (8 atoms, 72 k-points, bands at 5 k-points): 66 s on 16 vCPUs (Intel Xeon).", "HSE06 single point (8 atoms, 72 k-points): 41 s on 16 vCPUs (Intel Xeon).", "r²SCAN+rVV10 single point with independent-particle optics (8 atoms, 160 k-points, 80-point k-mesh for the optics, 106 bands, k·p interpolation between the k-points): 39 s on 16 vCPUs (Intel Xeon).", "r²SCAN+rVV10 single point with independent-particle optics (8 atoms, 160 k-points, 1 k-point for the optics, 23 empty bands): 31 s on 16 vCPUs (Intel Xeon).", "Together these used 47 vCPU-minutes."]}}